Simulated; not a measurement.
{"series": "Responses to fields and strains: Wurtzites with 2 Zn on cation sites and 2 Zr on cation sites, in a cell of 48 formula units, stress-free", "what_changes": "the host", "about": "These values are gathered from the members' own records, and the series may have further members that aren't given here. A pair of members is compared in the methods that have both. The methods disagree on it if two put it in opposite orders, each by more than any stated margin, and it's otherwise too close to tell if one is within that margin. Signs are counted likewise. A percentage is null where the mean size is within the margin. Agreement between methods doesn't show that they're right.", "quantities": [{"quantity": "the wurtzite phase's static permittivity along c", "methods_and_checks": [{"for": ["AlN", "Al0.75Sc0.25N"], "about": "DFT, for one domain at 0 K, from structures that the learned potential PET-MAD proposed. Each functional has its own relaxations. Against measurements, the static permittivity of stress-free cells in r²SCAN+rVV10 had errors of −35 to +15% (9 values) in AlN and its alloys."}, {"for": ["GaN"], "about": "DFT, for one domain at 0 K, from structures that the learned potential PET-MAD proposed. Each functional has its own relaxations. Against measurements, the static permittivity of stress-free cells in r²SCAN+rVV10 had errors of +0 to +1% (2 values) in GaN."}], "members": [{"member": "AlN", "r²SCAN+rVV10": 10.06, "r²SCAN": 10.08, "PBEsol": 10.76, "LDA": 10.48, "HSE06": 10.05}, {"member": "GaN", "r²SCAN+rVV10": 11.23, "r²SCAN": 11.33, "PBEsol": 11.92, "LDA": 11.44, "HSE06": 10.97}, {"member": "Al0.75Sc0.25N", "r²SCAN+rVV10": 12.95, "r²SCAN": 12.96, "PBEsol": 13.93, "LDA": 13.73, "HSE06": 12.82}], "agreement": {"margin": 0.05, "all methods": {"on_each_member's_sign": {"agree": 3, "disagree": 0}, "on_each_pair's_order": {"agree": 3, "disagree": 0}}, "r²SCAN against r²SCAN+rVV10": {"on_each_member's_sign": {"agree": 3, "disagree": 0}, "on_each_pair's_order": {"agree": 3, "disagree": 0}, "mean_difference": 0.0433, "mean_absolute_difference_as_percent_of_the_mean_size": 0.4, "mean_absolute_difference_in_changes_between_members_as_percent_of_their_mean_size": 3.1}, "PBEsol against r²SCAN+rVV10": {"on_each_member's_sign": {"agree": 3, "disagree": 0}, "on_each_pair's_order": {"agree": 3, "disagree": 0}, "mean_difference": 0.79, "mean_absolute_difference_as_percent_of_the_mean_size": 6.9, "mean_absolute_difference_in_changes_between_members_as_percent_of_their_mean_size": 10.0}, "LDA against r²SCAN+rVV10": {"on_each_member's_sign": {"agree": 3, "disagree": 0}, "on_each_pair's_order": {"agree": 3, "disagree": 0}, "mean_difference": 0.47, "mean_absolute_difference_as_percent_of_the_mean_size": 4.1, "mean_absolute_difference_in_changes_between_members_as_percent_of_their_mean_size": 19.7}, "HSE06 against r²SCAN+rVV10": {"on_each_member's_sign": {"agree": 3, "disagree": 0}, "on_each_pair's_order": {"agree": 3, "disagree": 0}, "mean_difference": -0.133, "mean_absolute_difference_as_percent_of_the_mean_size": 1.2, "mean_absolute_difference_in_changes_between_members_as_percent_of_their_mean_size": 8.7}}}, {"quantity": "the wurtzite phase's e33, in C/m²", "methods_and_checks": [{"for": ["AlN", "Al0.75Sc0.25N"], "about": "DFT, for one domain at 0 K, from structures that the learned potential PET-MAD proposed. Each functional has its own relaxations. Against measurements, the constants e of stress-free cells in r²SCAN+rVV10 had errors of −13 to +24% (14 values) in AlN and its alloys."}, {"for": ["GaN"], "about": "DFT, for one domain at 0 K, from structures that the learned potential PET-MAD proposed. Each functional has its own relaxations. This quantity wasn't checked against measurements in GaN."}], "members": [{"member": "AlN", "r²SCAN+rVV10": 1.65, "r²SCAN": 1.6, "PBEsol": 1.73, "LDA": 1.8, "HSE06": 1.68}, {"member": "GaN", "r²SCAN+rVV10": 0.92, "r²SCAN": 0.85, "PBEsol": 0.87, "LDA": 0.94, "HSE06": 0.89}, {"member": "Al0.75Sc0.25N", "r²SCAN+rVV10": 2.37, "r²SCAN": 2.27, "PBEsol": 2.53, "LDA": 2.68, "HSE06": 2.38}], "agreement": {"margin": 0.015, "all methods": {"on_each_member's_sign": {"agree": 3, "disagree": 0}, "on_each_pair's_order": {"agree": 3, "disagree": 0}}, "r²SCAN against r²SCAN+rVV10": {"on_each_member's_sign": {"agree": 3, "disagree": 0}, "on_each_pair's_order": {"agree": 3, "disagree": 0}, "mean_difference": -0.0733, "mean_absolute_difference_as_percent_of_the_mean_size": 4.5, "mean_absolute_difference_in_changes_between_members_as_percent_of_their_mean_size": 3.4}, "PBEsol against r²SCAN+rVV10": {"on_each_member's_sign": {"agree": 3, "disagree": 0}, "on_each_pair's_order": {"agree": 3, "disagree": 0}, "mean_difference": 0.0633, "mean_absolute_difference_as_percent_of_the_mean_size": 5.9, "mean_absolute_difference_in_changes_between_members_as_percent_of_their_mean_size": 14.5}, "LDA against r²SCAN+rVV10": {"on_each_member's_sign": {"agree": 3, "disagree": 0}, "on_each_pair's_order": {"agree": 3, "disagree": 0}, "mean_difference": 0.16, "mean_absolute_difference_as_percent_of_the_mean_size": 9.7, "mean_absolute_difference_in_changes_between_members_as_percent_of_their_mean_size": 20.0}, "HSE06 against r²SCAN+rVV10": {"on_each_member's_sign": {"agree": 3, "disagree": 0}, "on_each_pair's_order": {"agree": 3, "disagree": 0}, "mean_difference": 0.00333, "mean_absolute_difference_as_percent_of_the_mean_size": 1.4, "mean_absolute_difference_in_changes_between_members_as_percent_of_their_mean_size": 4.1}}}, {"quantity": "the wurtzite phase's d33 with its plane clamped, in pm/V", "methods_and_checks": [{"for": ["AlN", "Al0.75Sc0.25N"], "about": "DFT, for one domain at 0 K, from structures that the learned potential PET-MAD proposed. Each functional has its own relaxations. Against measurements, the constants d of stress-free cells in r²SCAN+rVV10 had errors of −22 to +28% (9 values) in AlN and its alloys."}, {"for": ["GaN"], "about": "DFT, for one domain at 0 K, from structures that the learned potential PET-MAD proposed. Each functional has its own relaxations. This quantity wasn't checked against measurements in GaN."}], "members": [{"member": "AlN", "r²SCAN+rVV10": 4.7, "r²SCAN": 4.56, "PBEsol": 5.36, "LDA": 5.34, "HSE06": 4.85}, {"member": "GaN", "r²SCAN+rVV10": 2.47, "r²SCAN": 2.31, "PBEsol": 2.49, "LDA": 2.52, "HSE06": 2.43}, {"member": "Al0.75Sc0.25N", "r²SCAN+rVV10": 10.29, "r²SCAN": 9.76, "PBEsol": 12.32, "LDA": 12.81, "HSE06": 10.44}], "agreement": {"margin": 0.05, "all methods": {"on_each_member's_sign": {"agree": 3, "disagree": 0}, "on_each_pair's_order": {"agree": 3, "disagree": 0}}, "r²SCAN against r²SCAN+rVV10": {"on_each_member's_sign": {"agree": 3, "disagree": 0}, "on_each_pair's_order": {"agree": 3, "disagree": 0}, "mean_difference": -0.277, "mean_absolute_difference_as_percent_of_the_mean_size": 4.8, "mean_absolute_difference_in_changes_between_members_as_percent_of_their_mean_size": 5.0}, "PBEsol against r²SCAN+rVV10": {"on_each_member's_sign": {"agree": 3, "disagree": 0}, "on_each_pair's_order": {"agree": 3, "disagree": 0}, "mean_difference": 0.903, "mean_absolute_difference_as_percent_of_the_mean_size": 15.5, "mean_absolute_difference_in_changes_between_members_as_percent_of_their_mean_size": 25.7}, "LDA against r²SCAN+rVV10": {"on_each_member's_sign": {"agree": 3, "disagree": 0}, "on_each_pair's_order": {"agree": 3, "disagree": 0}, "mean_difference": 1.07, "mean_absolute_difference_as_percent_of_the_mean_size": 18.4, "mean_absolute_difference_in_changes_between_members_as_percent_of_their_mean_size": 31.6}, "HSE06 against r²SCAN+rVV10": {"on_each_member's_sign": {"agree": 3, "disagree": 0}, "on_each_pair's_order": {"agree": 3, "disagree": 0}, "mean_difference": 0.0867, "mean_absolute_difference_as_percent_of_the_mean_size": 1.9, "mean_absolute_difference_in_changes_between_members_as_percent_of_their_mean_size": 2.4}}}, {"quantity": "the wurtzite phase's thickness coupling kt², in %", "methods_and_checks": [{"for": ["AlN", "Al0.75Sc0.25N"], "about": "DFT, for one domain at 0 K, from structures that the learned potential PET-MAD proposed. Each functional has its own relaxations. Against measurements, the coupling of stress-free cells in r²SCAN+rVV10 had errors of −4 to +94% (7 values) in AlN and its alloys."}, {"for": ["GaN"], "about": "DFT, for one domain at 0 K, from structures that the learned potential PET-MAD proposed. Each functional has its own relaxations. This quantity wasn't checked against measurements in GaN."}], "members": [{"member": "AlN", "r²SCAN+rVV10": 8.0, "r²SCAN": 7.5, "PBEsol": 8.9, "LDA": 9.4, "HSE06": 8.4}, {"member": "GaN", "r²SCAN+rVV10": 2.2, "r²SCAN": 1.9, "PBEsol": 2.0, "LDA": 2.3, "HSE06": 2.2}, {"member": "Al0.75Sc0.25N", "r²SCAN+rVV10": 17.5, "r²SCAN": 16.2, "PBEsol": 20.1, "LDA": 22.0, "HSE06": 18.0}], "agreement": {"margin": 0.15, "all methods": {"on_each_member's_sign": {"agree": 3, "disagree": 0}, "on_each_pair's_order": {"agree": 3, "disagree": 0}}, "r²SCAN against r²SCAN+rVV10": {"on_each_member's_sign": {"agree": 3, "disagree": 0}, "on_each_pair's_order": {"agree": 3, "disagree": 0}, "mean_difference": -0.7, "mean_absolute_difference_as_percent_of_the_mean_size": 7.6, "mean_absolute_difference_in_changes_between_members_as_percent_of_their_mean_size": 6.5}, "PBEsol against r²SCAN+rVV10": {"on_each_member's_sign": {"agree": 3, "disagree": 0}, "on_each_pair's_order": {"agree": 3, "disagree": 0}, "mean_difference": 1.1, "mean_absolute_difference_as_percent_of_the_mean_size": 13.4, "mean_absolute_difference_in_changes_between_members_as_percent_of_their_mean_size": 18.3}, "LDA against r²SCAN+rVV10": {"on_each_member's_sign": {"agree": 3, "disagree": 0}, "on_each_pair's_order": {"agree": 3, "disagree": 0}, "mean_difference": 2.0, "mean_absolute_difference_as_percent_of_the_mean_size": 21.7, "mean_absolute_difference_in_changes_between_members_as_percent_of_their_mean_size": 28.8}, "HSE06 against r²SCAN+rVV10": {"on_each_member's_sign": {"agree": 3, "disagree": 0}, "on_each_pair's_order": {"agree": 3, "disagree": 0}, "mean_difference": 0.3, "mean_absolute_difference_as_percent_of_the_mean_size": 3.2, "mean_absolute_difference_in_changes_between_members_as_percent_of_their_mean_size": 3.3}}}, {"quantity": "the wurtzite phase's C33, in GPa", "methods_and_checks": [{"for": ["AlN", "Al0.75Sc0.25N"], "about": "DFT, for one domain at 0 K, from structures that the learned potential PET-MAD proposed. Each functional has its own relaxations. Against measurements, the stiffness of stress-free cells in r²SCAN+rVV10 had errors of −16 to +14% (19 values) in AlN and its alloys."}, {"for": ["GaN"], "about": "DFT, for one domain at 0 K, from structures that the learned potential PET-MAD proposed. Each functional has its own relaxations. Against measurements, the stiffness of stress-free cells in r²SCAN+rVV10 had errors of −2 to +5% (5 values) in GaN."}], "members": [{"member": "AlN", "r²SCAN+rVV10": 351.0, "r²SCAN": 351.0, "PBEsol": 323.0, "LDA": 338.0, "HSE06": 347.0}, {"member": "GaN", "r²SCAN+rVV10": 370.0, "r²SCAN": 366.0, "PBEsol": 350.0, "LDA": 374.0, "HSE06": 368.0}, {"member": "Al0.75Sc0.25N", "r²SCAN+rVV10": 230.0, "r²SCAN": 233.0, "PBEsol": 205.0, "LDA": 209.0, "HSE06": 228.0}], "agreement": {"margin": 1.5, "all methods": {"on_each_member's_sign": {"agree": 3, "disagree": 0}, "on_each_pair's_order": {"agree": 3, "disagree": 0}}, "r²SCAN against r²SCAN+rVV10": {"on_each_member's_sign": {"agree": 3, "disagree": 0}, "on_each_pair's_order": {"agree": 3, "disagree": 0}, "mean_difference": -0.333, "mean_absolute_difference_as_percent_of_the_mean_size": 0.7, "mean_absolute_difference_in_changes_between_members_as_percent_of_their_mean_size": 5.0}, "PBEsol against r²SCAN+rVV10": {"on_each_member's_sign": {"agree": 3, "disagree": 0}, "on_each_pair's_order": {"agree": 3, "disagree": 0}, "mean_difference": -24.3, "mean_absolute_difference_as_percent_of_the_mean_size": 7.7, "mean_absolute_difference_in_changes_between_members_as_percent_of_their_mean_size": 5.7}, "LDA against r²SCAN+rVV10": {"on_each_member's_sign": {"agree": 3, "disagree": 0}, "on_each_pair's_order": {"agree": 3, "disagree": 0}, "mean_difference": -10.0, "mean_absolute_difference_as_percent_of_the_mean_size": 4.0, "mean_absolute_difference_in_changes_between_members_as_percent_of_their_mean_size": 17.9}, "HSE06 against r²SCAN+rVV10": {"on_each_member's_sign": {"agree": 3, "disagree": 0}, "on_each_pair's_order": {"agree": 3, "disagree": 0}, "mean_difference": -2.67, "mean_absolute_difference_as_percent_of_the_mean_size": 0.8, "mean_absolute_difference_in_changes_between_members_as_percent_of_their_mean_size": 1.4}}}]}